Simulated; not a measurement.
{"formula": "HgCrO4", "space_group": "Cmcm", "property": "band gap", "method": {"name": "HSE06, without phonons or spin–orbit coupling, but for the values that name the coupling", "program": "dft", "known_error": "We have no test on chromates, and in our tests on 35 oxides of other early transition metals with wide gaps, HSE06 lay 1.0 eV above the measured edge of absorption on average."}, "notes": ["The chromate ion also absorbs light below this gap, by an excitation within the ion, so the gap is no edge of absorption.", "The change that spin–orbit coupling makes to the gap is from HSE06 made self-consistent with it.", "Coordinates of k are in the reciprocal axes of the conventional cell."], "structure": {"cell": {"a": 5.734, "b": 8.803, "c": 7.135}, "sites": [["Hg", "4a", 0, 0, 0], ["Cr", "4c", 0, 0.3624, 0.25], ["O", "8f", 0, 0.2583, 0.0637], ["O", "8g", 0.2403, 0.4716, 0.25]], "relaxed_in": "r²SCAN", "starting_structure": "a calculated one from the Materials Project"}, "values": {"band_gap_eV": 2.74, "gap_type": "direct", "valence_top_at": "zone-boundary point k = (0, 1, 0)", "conduction_bottom_at": "zone-boundary point k = (0, 1, 0)", "least_direct_gap_eV": 2.74, "band_gap_with_spin_orbit_eV": 2.7, "least_direct_gap_with_spin_orbit_eV": 2.7}, "ground_state": {"method": "r²SCAN", "program": "dft", "energy_above_hull_meV_per_atom": 0, "band_gap_eV": 1.76, "band_gap_with_spin_orbit_eV": 1.72, "magnetic_order": "none"}, "run_times": {"this_property": ["HSE06 single point, 2 runs (12 atoms): 6 s (24 k-points) and 50 s (64 k-points) on 16 vCPUs.", "HSE06+SOC single point (12 atoms, 24 k-points): 63 s on 16 vCPUs (Intel Xeon Platinum 8488C).", "Together these used 32 vCPU-minutes."]}}